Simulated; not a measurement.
{"material": "RuB₂ on O-terminated diamond(001)", "family": "contacts to diamond", "design": {"semiconductor": "diamond", "face": "(001)", "contact": "RuB2", "termination": "O"}, "name": "RuB₂ on O-terminated diamond(001)", "semiconductor": "diamond", "semiconductor_face": "(001)", "contact": "RuB2", "contact_structure": "relaxed from COD 1510818", "contact_space_group": "Pmmn", "spin": "none, so any magnetic order is left out", "terminating_element": "O", "segregated_element": null, "method": "Periodic cells of alternating semiconductor and contact, each with two interfaces and its own orientation of the contact, which takes the strain. The learned potential PET-MAD chose each cell's endings and arrangement. Our DFT code then relaxed all but the semiconductor's middle in r²SCAN (PAW, 480 eV). A barrier joins r²SCAN's Fermi level to the bulk's HSE06 band edges through the electrostatic potential in that middle, with spin–orbit coupling in the valence edge. It and the interface energy are means of the cell's two interfaces. The interface energy is against the bulk semiconductor and the strained contact, whose strain energy is the learned potential's, at the chemical potentials given, which are in the middle of any range that is left free, and against the pure element for any added atoms. That with no reservoir has each cell at the potentials that favour it least, of those that the two crystals allow. A relaxation has settled once its forces are under 0.12 eV/Å and the next step promises under 0.03 eV, or once they are under 0.35 eV/Å and two steps have gained under 0.03 eV.", "check_against_measurements": {"summary": "This method failed its comparison with measurements on such contacts. Against published hole barriers of 38 contacts on bare or terminated diamond, it was 0.62 eV off (root mean square), and 0.31 eV too high on average. The difference between two contacts or terminations was 0.66 eV off, which ties with the 0.67 eV of predicting none. Compounds and interface energies are unchecked. That comparison came before terminated faces were made to keep their order, and a rerun of most of those cases was no better. The calculated gap is 5.30 eV, against a measured 5.47 (as quoted by Baumann and Nemanich, Journal of Applied Physics 83, 2072, 1998). So these values are this method's, and aren't known to be a real contact's.", "properties": {}}, "notes": ["with one cell, the barrier is that of the arrangement found, and another search could give a different one", "the interface energy includes the added atoms' binding, against their own gas or crystal, so it can be negative", "every interface is clean and at 0 K; the search lets the outer 3 to 4 Å of each crystal mix, which for a reactive metal can take up most or all of the contact, as that may be only 11 Å thick", "the search is short and can miss the lowest arrangement, and the barriers have no image lowering or band bending", "the k-mesh is shifted to leave out the zone's centre, so states at a band's very edge aren't sampled; a negative barrier means that the Fermi level lies in the band, and its size is rough", "VASP supplied the band edges' small steps from the k-mesh to the true extrema, and the spin–orbit shift", "each face has one terminating atom for each of its outer atoms, and the search favoured arrangements that keep that layer on it under the contact"], "electron_barrier_eV": 2.31, "hole_barrier_eV": 2.98, "hse06_band_gap_eV": 5.3, "interface_energy_J_per_m2": -0.11, "interface_energy_with_no_reservoir_J_per_m2": -0.11, "values_are": "means over the cells", "cells_without_a_result": 0, "barrier_standard_error_eV": 0.52, "barrier_standard_error_is": "from the 0.52 eV by which such a contact's cells usually scatter", "chemical_potentials_against_the_elements_eV": {"C": 0.0, "Ru": -0.47, "B": -0.23}, "cells": [{"contact_face": "(111)", "contact_strains_percent": [4.1, -5.4], "area_angstrom2": 50.7, "formula": "C144B44O16Ru22", "electron_barrier_eV": 2.31, "hole_barrier_eV": 2.98, "interface_energy_J_per_m2": -0.11, "rough_electron_barriers_at_the_semiconductors_upper_and_lower_faces_from_the_field_in_its_middle_eV": [2.8, 1.83], "k_mesh": [6, 4, 1], "largest_force_eV_per_angstrom": 0.185, "relaxation_settled": true, "thickest_mixed_layer_angstrom": 0.0, "contact_atoms": 66, "contact_atoms_over_3.6_angstrom_from_the_semiconductors": 60, "structure_from_the_learned_potential": {"lattice_angstrom": [[-5.035, 0.0, 0.0], [-2.518, -10.071, 0.0], [-1.13, -2.712, 31.716]], "species": ["B", "B", "B", "B", "B", "B", "Ru", "Ru", "Ru", "Ru", "B", "B", "B", "B", "B", "B", "Ru", "Ru", "B", "B", "O", "O", "O", "O", "O", "O", "O", "O", "C", "C", "C", "C", "C", "C", "C", "C", "C", "C", "C", "C", "C", "C", "C", "C", "C", "C", "C", "C", "C", "C", "C", "C", "C", "C", "C", "C", "C", "C", "C", "C", "C", "C", "C", "C", "C", "C", "C", "C", "C", "C", "C", "C", "C", "C", "C", "C", "C", "C", "C", "C", "C", "C", "C", "C", "C", "C", "C", "C", "C", "C", "C", "C", "C", "C", "C", "C", "C", "C", "C", "C", "C", "C", "C", "C", "C", "C", "C", "C", "C", "C", "C", "C", "C", "C", "C", "C", "C", "C", "C", "C", "C", "C", "C", "C", "C", "C", "C", "C", "C", "C", "C", "C", "C", "C", "C", "C", "C", "C", "C", "C", "C", "C", "C", "C", "C", "C", "C", "C", "C", "C", "C", "C", "C", "C", "C", "C", "C", "C", "C", "C", "C", "C", "C", "C", "C", "C", "C", "C", "C", "C", "C", "C", "O", "O", "O", "O", "O", "O", "O", "O", "B", "B", "B", "B", "Ru", "Ru", "B", "B", "Ru", "Ru", "B", "B", "B", "B", "B", "B", "Ru", "Ru", "Ru", "Ru", "B", "B", "B", "B", "B", "B", "B", "B", "Ru", "Ru", "Ru", "Ru", "B", "B", "B", "B", "B", "B", "B", "B", "Ru", "Ru", "Ru", "Ru", "B", "B"], "cartesian_positions_angstrom": [[-4.532, -9.688, -12.843], [-5.766, -4.667, -12.856], [-2.442, -3.989, -12.62], [-6.241, -9.007, -12.48], [-5.968, -6.19, -11.962], [-2.202, -1.166, -11.954], [-0.768, -2.72, -11.965], [-4.554, -7.755, -11.916], [-2.902, -9.949, -11.502], [-4.08, -4.864, -11.375], [-3.991, -1.36, -11.351], [-2.712, -6.389, -11.343], [-2.409, -3.591, -10.897], [-2.757, -8.025, -10.701], [-4.064, -2.961, -10.64], [-6.163, -8.763, -10.62], [-6.306, -6.791, -10.023], [-2.503, -1.842, -10.005], [-3.894, -5.044, -9.25], [-6.203, -9.728, -9.205], [-2.709, -5.069, -8.48], [-7.369, -9.98, -8.456], [-5.068, -10.001, -8.411], [-4.996, -5.044, -8.403], [-3.761, -2.512, -7.907], [-1.271, -2.516, -7.913], [-3.781, -7.581, -7.891], [-6.282, -7.518, -7.879], [-5.027, -2.509, -7.085], [-7.089, -10.054, -7.09], [-2.984, -5.048, -7.089], [-2.526, -2.519, -7.069], [-2.55, -7.558, -7.072], [-5.013, -7.555, -7.061], [-5.442, -10.07, -7.056], [-4.625, -5.043, -7.052], [-4.995, -1.243, -6.259], [-2.552, -1.254, -6.237], [-2.56, -3.786, -6.253], [-5.0, -3.781, -6.244], [-2.562, -6.294, -6.248], [-2.475, -8.816, -6.24], [-5.062, -8.819, -6.223], [-4.994, -6.291, -6.227], [-1.257, -1.23, -5.381], [-1.261, -3.801, -5.388], [-6.295, -6.262, -5.375], [-3.767, -8.847, -5.362], [-3.775, -1.285, -5.304], [-3.776, -3.752, -5.305], [-3.775, -6.326, -5.296], [-6.293, -8.773, -5.303], [-1.259, -2.52, -4.488], [-1.262, -5.028, -4.469], [-1.257, -0.003, -4.462], [-6.296, -7.533, -4.447], [-3.774, -7.571, -4.445], [-3.775, -5.036, -4.436], [-3.778, 0.006, -4.44], [-3.777, -2.518, -4.425], [-5.036, -10.071, -3.561], [-5.036, -7.553, -3.561], [-5.036, -5.036, -3.561], [-2.518, -10.071, -3.561], [-2.518, -7.553, -3.561], [-2.518, -5.036, -3.561], [-2.518, -2.518, -3.561], [-5.036, -2.518, -3.561], [-5.036, -8.812, -2.67], [-5.036, -6.294, -2.67], [-5.036, -3.777, -2.67], [-2.518, -8.812, -2.67], [-2.518, -6.294, -2.67], [-2.518, -3.777, -2.67], [-2.518, -1.259, -2.67], [-5.036, -1.259, -2.67], [-1.259, -1.259, -1.78], [-3.777, -8.812, -1.78], [-3.777, -6.294, -1.78], [-3.777, -1.259, -1.78], [-6.294, -8.812, -1.78], [-6.294, -6.294, -1.78], [-1.259, -3.777, -1.78], [-3.777, -3.777, -1.78], [-3.777, -10.071, -0.89], [-3.777, -7.553, -0.89], [-3.777, -5.036, -0.89], [-3.777, 0.0, -0.89], [-6.294, -7.553, -0.89], [-6.294, -5.036, -0.89], [-1.259, -2.518, -0.89], [-3.777, -2.518, -0.89], [-5.036, -2.518, 0.0], [-2.518, -10.071, 0.0], [-2.518, -7.553, 0.0], [-2.518, -2.518, 0.0], [-5.036, -10.071, 0.0], [-5.036, -7.553, 0.0], [-5.036, -5.036, 0.0], [-2.518, -5.036, 0.0], [-5.036, -1.259, 0.89], [-2.518, -8.812, 0.89], [-2.518, -6.294, 0.89], [-2.518, -1.259, 0.89], [-5.036, -8.812, 0.89], [-5.036, -6.294, 0.89], [-5.036, -3.777, 0.89], [-2.518, -3.777, 0.89], [-3.777, -3.777, 1.78], [-3.777, -1.259, 1.78], [-6.294, -8.812, 1.78], [-1.259, -3.777, 1.78], [-1.259, -1.259, 1.78], [-3.777, -8.812, 1.78], [-3.777, -6.294, 1.78], [-6.294, -6.294, 1.78], [-3.777, -2.518, 2.67], [-6.294, -10.071, 2.67], [-6.294, -7.553, 2.67], [-1.259, -2.518, 2.67], [-3.777, -10.071, 2.67], [-3.777, -7.553, 2.67], [-3.777, -5.036, 2.67], [-1.259, -5.036, 2.67], [-2.518, -5.036, 3.561], [-2.518, -2.518, 3.561], [-5.036, -10.071, 3.561], [-5.036, -5.036, 3.561], [-5.036, -2.518, 3.561], [-2.518, -10.071, 3.561], [-2.518, -7.553, 3.561], [-5.036, -7.553, 3.561], [-2.525, -1.258, 4.451], [-5.037, -1.258, 4.448], [-2.523, -3.782, 4.447], [-2.516, -8.807, 4.445], [-5.035, -3.782, 4.452], [-2.517, -6.296, 4.454], [-5.042, -8.804, 4.448], [-5.04, -6.295, 4.459], [-1.26, -1.261, 5.324], [-3.778, -8.799, 5.317], [-1.267, -3.79, 5.323], [-3.783, -1.259, 5.352], [-3.776, -6.29, 5.343], [-3.777, -3.767, 5.353], [-6.302, -6.297, 5.349], [-6.301, -8.82, 5.352], [-3.781, -10.034, 6.173], [-1.265, -2.557, 6.185], [-3.772, -7.55, 6.226], [-3.77, -5.029, 6.231], [-6.309, -7.553, 6.242], [-1.271, -5.043, 6.241], [-3.779, -0.024, 6.253], [-3.782, -2.492, 6.258], [-4.996, -10.07, 7.101], [-5.08, -2.52, 7.112], [-0.042, -0.002, 7.107], [-2.483, -2.514, 7.114], [-5.063, -7.561, 7.126], [-5.063, -5.029, 7.129], [-2.526, -5.035, 7.159], [-2.531, -7.56, 7.159], [-4.872, -6.296, 7.853], [-2.087, -1.249, 7.917], [-0.431, -1.258, 7.911], [-5.028, -8.832, 7.975], [-2.536, -3.748, 7.987], [-2.538, -8.841, 7.984], [-5.035, -3.759, 7.99], [-2.6, -6.301, 8.094], [-3.923, -6.292, 8.772], [-3.787, -3.713, 8.8], [-6.272, -8.877, 8.801], [-3.78, -8.844, 8.816], [-1.258, -3.757, 8.838], [-1.721, -6.327, 9.14], [-5.125, -1.25, 9.252], [-2.401, -1.257, 9.264], [-1.228, -1.316, 10.011], [-1.815, -6.256, 10.557], [-3.071, -2.839, 11.452], [-6.803, -7.769, 11.446], [-1.599, -4.339, 11.464], [-5.426, -9.322, 11.541], [-4.71, -2.918, 11.868], [-3.466, -7.964, 11.892], [-1.331, -1.593, 12.062], [-5.021, -6.597, 12.028], [-4.54, -0.275, 12.492], [-3.261, -5.278, 12.469], [-3.743, -9.622, 12.732], [-4.957, -4.579, 12.74], [-4.733, -1.823, 13.426], [-3.42, -6.83, 13.4], [-7.08, -8.42, 13.52], [-3.266, -3.346, 13.56], [-1.591, -5.53, 14.052], [-2.862, -0.502, 14.061], [-5.196, -7.094, 14.061], [-1.418, -2.054, 14.178], [-3.657, -9.339, 14.631], [-4.903, -4.298, 14.63], [-5.369, -8.641, 14.941], [-1.577, -3.623, 14.983], [-5.084, -5.86, 15.519], [-1.313, -0.811, 15.558], [-3.646, -7.394, 15.548], [-4.901, -2.368, 15.595], [-3.225, -4.559, 16.147], [-7.004, -9.597, 16.148], [-1.792, -6.101, 16.163], [-3.046, -1.06, 16.183], [-5.285, -8.356, 16.754], [-1.508, -3.314, 16.786], [-1.958, -7.658, 17.034], [-3.214, -2.62, 17.057], [-1.68, -4.882, 17.63], [-5.472, -9.914, 17.648], [-5.284, -6.406, 17.65], [-1.52, -1.362, 17.688], [-4.844, -3.57, 18.22], [-3.595, -8.611, 18.19], [-3.442, -5.105, 18.263], [-4.706, -0.08, 18.306]]}, "structure_relaxed_in_r2scan": {"lattice_angstrom": [[-5.035, 0.0, 0.0], [-2.518, -10.071, 0.0], [-1.005, -2.685, 31.939]], "species": ["B", "B", "B", "B", "B", "B", "Ru", "Ru", "Ru", "Ru", "B", "B", "B", "B", "B", "B", "Ru", "Ru", "B", "B", "O", "O", "O", "O", "O", "O", "O", "O", "C", "C", "C", "C", "C", "C", "C", "C", "C", "C", "C", "C", "C", "C", "C", "C", "C", "C", "C", "C", "C", "C", "C", "C", "C", "C", "C", "C", "C", "C", "C", "C", "C", "C", "C", "C", "C", "C", "C", "C", "C", "C", "C", "C", "C", "C", "C", "C", "C", "C", "C", "C", "C", "C", "C", "C", "C", "C", "C", "C", "C", "C", "C", "C", "C", "C", "C", "C", "C", "C", "C", "C", "C", "C", "C", "C", "C", "C", "C", "C", "C", "C", "C", "C", "C", "C", "C", "C", "C", "C", "C", "C", "C", "C", "C", "C", "C", "C", "C", "C", "C", "C", "C", "C", "C", "C", "C", "C", "C", "C", "C", "C", "C", "C", "C", "C", "C", "C", "C", "C", "C", "C", "C", "C", "C", "C", "C", "C", "C", "C", "C", "C", "C", "C", "C", "C", "C", "C", "C", "C", "C", "C", "C", "C", "O", "O", "O", "O", "O", "O", "O", "O", "B", "B", "B", "B", "Ru", "Ru", "B", "B", "Ru", "Ru", "B", "B", "B", "B", "B", "B", "Ru", "Ru", "Ru", "Ru", "B", "B", "B", "B", "B", "B", "B", "B", "Ru", "Ru", "Ru", "Ru", "B", "B", "B", "B", "B", "B", "B", "B", "Ru", "Ru", "Ru", "Ru", "B", "B"], "cartesian_positions_angstrom": [[-4.568, -9.73, -13.022], [-5.752, -4.727, -12.953], [-2.439, -4.034, -12.735], [-6.264, -9.075, -12.616], [-5.968, -6.238, -12.056], [-2.191, -1.202, -12.144], [-0.73, -2.751, -12.126], [-4.538, -7.819, -12.071], [-2.914, -9.994, -11.714], [-4.068, -4.865, -11.423], [-4.012, -1.354, -11.389], [-2.721, -6.449, -11.417], [-2.391, -3.57, -11.021], [-2.754, -8.123, -10.822], [-4.015, -2.958, -10.693], [-6.212, -8.909, -10.67], [-6.313, -6.887, -10.146], [-2.402, -1.787, -10.168], [-3.92, -5.046, -9.294], [-6.166, -9.741, -9.206], [-2.722, -5.073, -8.488], [-7.346, -9.99, -8.44], [-5.051, -10.026, -8.375], [-5.01, -5.047, -8.397], [-3.787, -2.516, -7.914], [-1.295, -2.505, -7.918], [-3.777, -7.594, -7.894], [-6.277, -7.511, -7.9], [-5.02, -2.516, -7.092], [-7.081, -10.061, -7.091], [-2.991, -5.047, -7.116], [-2.534, -2.518, -7.08], [-2.538, -7.555, -7.08], [-5.01, -7.554, -7.068], [-5.444, -10.075, -7.048], [-4.618, -5.044, -7.068], [-4.998, -1.252, -6.257], [-2.553, -1.257, -6.231], [-2.564, -3.789, -6.26], [-5.006, -3.783, -6.246], [-2.562, -6.288, -6.252], [-2.468, -8.815, -6.24], [-5.064, -8.816, -6.223], [-4.999, -6.291, -6.229], [-1.256, -1.235, -5.384], [-1.263, -3.805, -5.39], [-6.297, -6.264, -5.378], [-3.768, -8.844, -5.371], [-3.778, -1.286, -5.304], [-3.78, -3.75, -5.309], [-3.778, -6.327, -5.304], [-6.291, -8.774, -5.301], [-1.259, -2.519, -4.483], [-1.262, -5.032, -4.468], [-1.256, -0.006, -4.465], [-6.296, -7.532, -4.447], [-3.773, -7.572, -4.446], [-3.776, -5.038, -4.441], [-3.778, 0.004, -4.439], [-3.778, -2.518, -4.422], [-5.036, -10.071, -3.561], [-5.036, -7.553, -3.561], [-5.036, -5.036, -3.561], [-2.518, -10.071, -3.561], [-2.518, -7.553, -3.561], [-2.518, -5.036, -3.561], [-2.518, -2.518, -3.561], [-5.036, -2.518, -3.561], [-5.036, -8.812, -2.67], [-5.036, -6.294, -2.67], [-5.036, -3.777, -2.67], [-2.518, -8.812, -2.67], [-2.518, -6.294, -2.67], [-2.518, -3.777, -2.67], [-2.518, -1.259, -2.67], [-5.036, -1.259, -2.67], [-1.259, -1.259, -1.78], [-3.777, -8.812, -1.78], [-3.777, -6.294, -1.78], [-3.777, -1.259, -1.78], [-6.294, -8.812, -1.78], [-6.294, -6.294, -1.78], [-1.259, -3.777, -1.78], [-3.777, -3.777, -1.78], [-3.777, -10.071, -0.89], [-3.777, -7.553, -0.89], [-3.777, -5.036, -0.89], [-3.777, 0.0, -0.89], [-6.294, -7.553, -0.89], [-6.294, -5.036, -0.89], [-1.259, -2.518, -0.89], [-3.777, -2.518, -0.89], [-5.036, -2.518, 0.0], [-2.518, -10.071, 0.0], [-2.518, -7.553, 0.0], [-2.518, -2.518, 0.0], [-5.036, -10.071, 0.0], [-5.036, -7.553, 0.0], [-5.036, -5.036, 0.0], [-2.518, -5.036, 0.0], [-5.036, -1.259, 0.89], [-2.518, -8.812, 0.89], [-2.518, -6.294, 0.89], [-2.518, -1.259, 0.89], [-5.036, -8.812, 0.89], [-5.036, -6.294, 0.89], [-5.036, -3.777, 0.89], [-2.518, -3.777, 0.89], [-3.777, -3.777, 1.78], [-3.777, -1.259, 1.78], [-6.294, -8.812, 1.78], [-1.259, -3.777, 1.78], [-1.259, -1.259, 1.78], [-3.777, -8.812, 1.78], [-3.777, -6.294, 1.78], [-6.294, -6.294, 1.78], [-3.777, -2.518, 2.67], [-6.294, -10.071, 2.67], [-6.294, -7.553, 2.67], [-1.259, -2.518, 2.67], [-3.777, -10.071, 2.67], [-3.777, -7.553, 2.67], [-3.777, -5.036, 2.67], [-1.259, -5.036, 2.67], [-2.518, -5.036, 3.561], [-2.518, -2.518, 3.561], [-5.036, -10.071, 3.561], [-5.036, -5.036, 3.561], [-5.036, -2.518, 3.561], [-2.518, -10.071, 3.561], [-2.518, -7.553, 3.561], [-5.036, -7.553, 3.561], [-2.52, -1.258, 4.45], [-5.034, -1.26, 4.446], [-2.521, -3.777, 4.448], [-2.515, -8.81, 4.446], [-5.034, -3.783, 4.452], [-2.519, -6.294, 4.456], [-5.04, -8.805, 4.451], [-5.038, -6.295, 4.459], [-1.258, -1.26, 5.32], [-3.771, -8.802, 5.316], [-1.265, -3.79, 5.327], [-3.78, -1.257, 5.351], [-3.775, -6.289, 5.35], [-3.773, -3.766, 5.354], [-6.303, -6.301, 5.358], [-6.302, -8.817, 5.358], [-3.775, -10.038, 6.18], [-1.26, -2.551, 6.184], [-3.772, -7.559, 6.229], [-3.771, -5.023, 6.236], [-6.307, -7.554, 6.257], [-1.272, -5.042, 6.249], [-3.782, -0.025, 6.261], [-3.781, -2.488, 6.264], [-5.0, -10.072, 7.103], [-5.082, -2.516, 7.123], [-0.041, -0.007, 7.122], [-2.48, -2.509, 7.112], [-5.044, -7.548, 7.118], [-5.046, -5.037, 7.116], [-2.528, -5.035, 7.174], [-2.531, -7.554, 7.175], [-4.946, -6.292, 7.892], [-2.088, -1.25, 7.916], [-0.454, -1.258, 7.942], [-5.038, -8.824, 7.974], [-2.532, -3.752, 7.988], [-2.532, -8.836, 7.99], [-5.038, -3.766, 7.985], [-2.641, -6.294, 8.152], [-3.93, -6.286, 8.769], [-3.783, -3.7, 8.785], [-6.28, -8.89, 8.797], [-3.788, -8.848, 8.804], [-1.259, -3.756, 8.828], [-1.797, -6.324, 9.226], [-5.184, -1.246, 9.282], [-2.443, -1.25, 9.238], [-1.311, -1.295, 10.066], [-1.861, -6.284, 10.641], [-2.98, -2.842, 11.522], [-6.726, -7.84, 11.484], [-1.501, -4.418, 11.582], [-5.312, -9.398, 11.58], [-4.618, -3.015, 11.872], [-3.397, -8.08, 11.97], [-1.258, -1.692, 12.13], [-4.96, -6.699, 12.12], [-4.402, -0.372, 12.597], [-3.173, -5.353, 12.491], [-3.615, -9.711, 12.816], [-4.857, -4.632, 12.816], [-4.626, -1.914, 13.491], [-3.323, -6.901, 13.469], [-6.962, -8.468, 13.571], [-3.134, -3.409, 13.621], [-1.479, -5.584, 14.114], [-2.742, -0.529, 14.133], [-5.095, -7.155, 14.147], [-1.306, -2.12, 14.222], [-3.535, -9.388, 14.707], [-4.783, -4.345, 14.691], [-5.259, -8.687, 15.035], [-1.47, -3.678, 15.052], [-4.984, -5.906, 15.595], [-1.212, -0.86, 15.611], [-3.541, -7.44, 15.633], [-4.806, -2.423, 15.668], [-3.112, -4.604, 16.23], [-6.907, -9.634, 16.265], [-1.676, -6.149, 16.254], [-2.936, -1.09, 16.253], [-5.175, -8.396, 16.85], [-1.408, -3.347, 16.85], [-1.86, -7.698, 17.145], [-3.114, -2.648, 17.119], [-1.563, -4.907, 17.701], [-5.364, -9.936, 17.749], [-5.171, -6.455, 17.754], [-1.409, -1.393, 17.747], [-4.733, -3.602, 18.292], [-3.486, -8.63, 18.33], [-3.33, -5.138, 18.35], [-4.602, -0.118, 18.413]]}}], "run_times": ["structure search with the learned potential PET-MAD (226 atoms): 2,002 s on 16 vCPUs (AMD EPYC).", "r²SCAN relaxation in our DFT code (226 atoms): 507 s on 16 vCPUs (AMD EPYC).", "r²SCAN single point in our DFT code (226 atoms): 1,412 s on 16 vCPUs (Intel Xeon)."]}